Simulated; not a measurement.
{"formula": "Bi2Te2O5(TeO3)2", "space_group": "P2_1/c", "property": "point defect", "of": {"defect": "Cl on O's site", "site": ["O", "4e", 0.0637, 0.6466, 0.3444]}, "method": {"name": "r²SCAN supercell at one k-point, searched from several starting structures in PBEsol, corrected for its size, and set against HSE06's band edges", "program": "VASP 6.6.1, with our DFT code for the band edges and the permittivity, and pydefect 0.10.1 for the correction", "known_error": "Twenty donors' levels were 0.15 eV from measured ones on average, but the seven deeper than 0.1 eV were 0.4 off and the worst 1.4; formation energies were 0.5 eV off for Schottky and Frenkel pairs, nearly all in halides, and a like calculation of neutral oxygen vacancies was 0.8 eV off."}, "notes": ["Only the nearest neighbours are listed, so longer bonds may be left out. In such a compound of Bi, HSE06's gap may be too wide as well as too narrow, and the levels' depths err with it. The edges' error also passes into the formation energies of charged states, and of those with a shallow or localised carrier.", "The remaining notes are on the crystal's structure and ground state.", "Without spin–orbit coupling, the gap in r²SCAN of a compound of Pb, Bi or Po can be far wider than the real one, as it is in PbTe and Bi₂Te₃.", "With spin–orbit coupling a gap in r²SCAN is usually too narrow, so it needn't be nearer the real one than the gap without."], "caution": "Some of these results are doubtful; see the notes after them.", "values": {"host_band_gap_eV": 4.07, "stable_charges": [1], "further_charges_may_be_stable": true, "transition_levels": [], "formation_energy_with_fermi_level_at_valence_band_top_eV": {"+1": -1.0}, "formation_energy_with_fermi_level_in_mid_gap_eV": 1.03, "growth_for_these_energies": {"favours_the_defect": "most", "chemical_potentials_from_elements_at_0_K_eV": {"Cl": -1.41, "O": -1.59}, "in_equilibrium_with": ["elemental Te", "solid TeO₂ from the Materials Project", "solid BiOCl from the Materials Project"]}}, "structure": {"cell": {"a": 7.019, "b": 8.015, "c": 19.64, "beta": 105.76}, "sites": [["Bi", "4e", 0.143, 0.1183, 0.0778], ["Bi", "4e", 0.347, 0.6106, 0.915], ["Te", "4e", 0.0351, 0.1643, 0.2542], ["Te", "4e", 0.1827, 0.6431, 0.0722], ["Te", "4e", 0.3395, 0.1197, 0.926], ["Te", "4e", 0.4874, 0.0846, 0.7424], ["O", "4e", 0.0571, 0.6762, 0.9702], ["O", "4e", 0.0637, 0.6466, 0.3444], ["O", "4e", 0.0991, 0.0717, 0.958], ["O", "4e", 0.2062, 0.5226, 0.7666], ["O", "4e", 0.2077, 0.154, 0.7493], ["O", "4e", 0.2439, 0.169, 0.3925], ["O", "4e", 0.321, 0.6544, 0.5836], ["O", "4e", 0.3673, 0.519, 0.0373], ["O", "4e", 0.3856, 0.6033, 0.1885], ["O", "4e", 0.4616, 0.1724, 0.0218], ["O", "4e", 0.4765, 0.224, 0.6649]], "relaxed_in": "r²SCAN", "starting_structure": "a measured one from the Crystallography Open Database"}, "ground_state": {"method": "r²SCAN", "program": "our DFT code", "energy_above_hull_meV_per_atom": 0, "magnetic_order": "none"}, "notes_on_the_results": {"notes": ["Charges from +1 to −1 were calculated, in a supercell of 136 atoms whose images lie 10.7 Å apart. There, at one mean-value k-point, away from Γ, VASP relaxed ten defect structures with PBEsol, and then, with r²SCAN, the best at each charge that the defect held. A relaxation stops, often at its first step in the second functional, once it is predicted to gain under 4 meV more in the first or 8 meV in the second, and that gain is counted. One that runs out of steps may have up to 50 meV left. The size correction (after Kumagai and Oba) uses a static permittivity of 25 to 30 by axis. Of three sites it is on the one that is lowest at a charge of +1, by 0.34 and 0.73 eV in PBEsol. Its other charges were started only there, and on another site its levels may differ. Of the eleven sites that O has, only three were calculated.", "Aligned by the mean electrostatic potential, HSE06's valence-band top lies 0.50 eV below r²SCAN's, and its conduction-band bottom 0.27 eV above r²SCAN's, whose gap is 3.30 eV with the supercell's settings. These values leave out spin–orbit coupling, which narrows the ground state's gap by 0.27 eV. Unless it is said below, a deep level stays put while those edges move, so its depth changes by that edge's shift.", "At a charge of +1, it has 2 Te at 2.55 to 3.03 Å, 2 Bi at 2.96 to 3.02 Å and 3 O at 3.00 to 3.03 Å, where O had 2 Te at 1.88 to 3.03 Å, 2 Bi at 2.39 to 2.86 Å and 3 O at 2.77 to 2.82 Å, and lies 0.4 Å off the site, and one Te atom has moved 0.8 Å away from the defect's site. At a charge of −1, it has 2 Te at 2.75 to 3.03 Å, 2 Bi at 2.90 to 2.94 Å and 4 O at 3.03 to 3.24 Å, where O had 2 Te at 1.88 to 3.03 Å, 2 Bi at 2.39 to 2.86 Å and 4 O at 2.77 to 3.44 Å, and lies 0.4 Å off the site, and one Te atom has moved 1.1 Å away from the defect's site.", "The following capture's numbers are only for information, and aren't settled, since the energy of one of its two charges isn't. At a charge of 0 the defect can capture a hole from the valence-band top, which frees 3.16 eV. The atoms then move, by 4.0 amu^½ Å in mass-weighted distance, and give 1.21 eV to phonons, so the emission peaks at 1.95 eV. Of that relaxation, 0.19 eV is the correction for the cell's size, mostly for the ions' polarisation beyond it. The motion and its forces are only those within the cell. By the forces that set off that motion, the phonons' mean energy is 53 meV, and so the Huang–Rhys factor is 23. That makes the band 0.60 eV wide at half its height in the cold, and 0.68 eV at 300 K. The two states' parabolas cross 0.78 eV up, which is the classical barrier to capture without light. Any error in HSE06's gap passes into these energies. This capture is at the level (+1/0), 3.16 eV above the valence-band top and 0.91 eV below the conduction-band bottom. That isn't among the levels above, since the state at a charge of 0 misses being stable by 0.19 eV where it comes nearest. In that state the electron traps itself. 45% of its orbital is on one Te, with 20% in all on two O nearby. The Te's 3 bonds to O, of 1.87 to 2.04 Å, lengthen by between 0.01 and 0.21 Å, and its bond to Cl, of 2.55 Å, lengthens by 0.05 Å. The Te moves 0.20 Å relative to those neighbours. Another bond of 2.36 Å, between one O and one Te, shortens by 0.28 Å.", "At a charge of −1, but for the move of the conduction-band bottom to HSE06's, electrons are bound hardly more deeply than in the perfect crystal, if at all, and may lie on the host. So that charge isn't counted. Whether a charge more negative than +1 is stable isn't known, since that turns on an energy that this method can't give.", "These numbers aren't settled, and are only for information. With the Fermi level at the valence-band top, the formation energy came out at 2.15 eV at a charge of 0 and 4.94 eV at −1. Counted from the valence-band top, the runs put the level (+1/−1) at 2.97 eV.", "Cl₂ and O₂ are taken as no richer than at 1000 K and 1 bar, and all else is at 0 K. With the Fermi level less than 1.00 eV above the valence-band top its energy is below zero, so it would form until it had pushed the Fermi level back.", "The remaining notes are on the crystal's structure and ground state.", "The ground state's band edges weren't searched for again with spin–orbit coupling, so its gap with that may be too wide."]}, "run_times": {"this_property": ["Our DFT code, r²SCAN single point (68 atoms, 12 k-points): 15 s on 16 vCPUs (AMD EPYC).", "Our DFT code, HSE06 single point with band energies (68 atoms, 4 k-points, bands at 3 k-points): 6.6 min on 32 vCPUs (AMD EPYC).", "Our DFT code, r²SCAN single point with band energies (68 atoms, 24 k-points, bands at 4 k-points): 29 s on 16 vCPUs (AMD EPYC).", "Our DFT code, r²SCAN DFPT Γ-point phonons, permittivity and Born charges with their ground state (68 atoms, 12 k-points, further k-points of its own for the field's response): 11 min on 16 vCPUs (AMD EPYC).", "Our DFT code, r²SCAN DFPT Γ-point phonons with their ground state (68 atoms, 40 k-points): 42 min on 16 vCPUs (AMD EPYC).", "pydefect, finite-size charge corrections, 16 runs: 2 to 7 s each on 4 vCPUs (AMD EPYC), summing to 56 s.", "Its runs, timed or not, include those on the perfect crystal, and any on an element, but not those behind its hull of competing phases."]}}